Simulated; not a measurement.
{"formula": "MnBO3", "space_group": "P-1", "property": "Bader charges", "method": {"name": "r²SCAN+U (U = 1.7 eV on Mn), with Bader's analysis of the density", "program": "our DFT code", "known_error": "In our tests on over 100 crystals, our DFT code's and VASP's mean charges of an element differed by 0.01 e in the median, and by about 0.3 e at most, in perchlorates, where our DFT code's match a calculation with all the electrons."}, "notes": ["Sites are numbered by element in the order of the structure's list, and are given only where an element's atoms differ by 0.05 e or more.", "A Bader charge is not an oxidation state: in a salt it's usually smaller, and in an alloy it also counts how the atoms share the space.", "Our own script averages the atoms' charges, and gives any maximum of the density on a bond between two like atoms of a non-metal or metalloid to those atoms.", "The remaining notes are on the crystal's structure and ground state.", "In our tests on oxides, the gap in r²SCAN with a U missed measured ones by 0.5 eV on average, and was about as often too wide as too narrow.", "r²SCAN+U can choose the wrong magnetic order, or give one to a crystal that really has none."], "caution": "The crystal's structure or ground state is in some doubt; see the notes after the results.", "values": {"mean_charges_e": {"Mn": 1.89, "B": 2.42, "O": -1.44}, "charges_of_unlike_sites_e": {"Mn1": 1.9, "Mn2": 1.69, "Mn3": 1.91, "Mn4": 2.04}, "mean_basin_volumes_Å3": {"Mn": 8.0, "B": 1.5, "O": 12.1}}, "structure": {"cell": {"a": 4.66, "b": 5.521, "c": 7.346, "alpha": 75.28, "beta": 87.58, "gamma": 88.36}, "sites": [["Mn", "1a", 0, 0, 0], ["Mn", "1b", 0, 0, 0.5], ["Mn", "1e", 0.5, 0.5, 0], ["Mn", "1h", 0.5, 0.5, 0.5], ["B", "2i", 0.0133, 0.5067, 0.2612], ["B", "2i", 0.4838, -0.0002, 0.7575], ["O", "2i", 0.151, 0.6477, 0.1004], ["O", "2i", 0.1717, 0.3661, 0.4055], ["O", "2i", 0.1894, 0.0038, 0.7641], ["O", "2i", 0.2819, 0.5034, 0.7297], ["O", "2i", 0.364, 0.1639, 0.1055], ["O", "2i", 0.3691, 0.8413, 0.3904]], "relaxed_in": "r²SCAN+U (U = 1.7 eV on Mn)", "starting_structure": "a calculated one from the Materials Project"}, "ground_state": {"method": "r²SCAN+U", "program": "our DFT code", "energy_above_hull_meV_per_atom": 12, "magnetic_order": "ferromagnetic"}, "notes_on_the_results": {"notes": ["The remaining notes are on the crystal's structure and ground state.", "Started from a learned potential's guess instead, DFT relaxes the crystal into another form, with space group C2/c and 9.15 Å³ per atom, which is 12 meV per atom lower.", "The crystal lies 12 meV per atom above another structure of this formula, one from the Materials Project in space group C2/c."]}, "run_times": {"this_property": ["Our DFT code, r²SCAN+U single point with Bader charges (20 atoms, 224 k-points, spin-polarised): 55 s on 16 vCPUs (AMD EPYC)."]}}